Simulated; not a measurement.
{"formula": "PdGa2Al8", "space_group": "C2/m", "property": "electric field gradients and quadrupole couplings", "method": {"name": "r²SCAN", "program": "dft", "known_error": "In our tests on 74 crystals, 83 quadrupole couplings of various elements lay typically 10% from the measured ones, and within 25% four times in five, though small ones can be far off."}, "notes": ["The gradients are for atoms at rest. Vzz is the tensor's principal value of largest size. A coupling is the size of eQVzz/h, for the isotope's tabulated quadrupole moment Q (Stone, IAEA, INDC(NDS)-0833, 2021). A site's number counts its element's sites in the structure's order."], "caution": "Some of these results are doubtful; see the notes after them.", "structure": {"cell": {"a": 14.306, "b": 4.043, "c": 6.233, "beta": 105.51}, "sites": [["Pd", "2a", 0, 0, 0], ["Ga", "4i", 0.2799, 0, 0.3672], ["Al", "4i", 0.088, 0, 0.4407], ["Al", "4i", 0.1788, 0, 0.909], ["Al", "4i", 0.3651, 0, 0.8251], ["Al", "4i", 0.4569, 0, 0.2724]], "relaxed_in": "r²SCAN", "starting_structure": "a calculated one from the Alexandria database"}, "values": {"sites": {"Pd": {"Vzz_1e21_V_per_m2": null}, "Ga": {"Vzz_1e21_V_per_m2": -1.6, "asymmetry": 0.44, "isotope": "69Ga", "quadrupole_coupling_size_MHz": 6.62, "highest_NQR_line_MHz": 3.41}, "Al1": {"Vzz_1e21_V_per_m2": -0.69, "asymmetry": 0.42, "Vzz_axis": "along its bonds to Al and Pd", "isotope": "27Al", "quadrupole_coupling_size_MHz": 2.43, "highest_NQR_line_MHz": 0.707}, "Al2": {"Vzz_1e21_V_per_m2": 0.51, "asymmetry": 0.57, "Vzz_axis": "along its bonds to Al and Ga", "isotope": "27Al", "quadrupole_coupling_size_MHz": 1.8, "highest_NQR_line_MHz": 0.511}, "Al3": {"Vzz_1e21_V_per_m2": -0.91, "asymmetry": 0.56, "Vzz_axis": "at 51° to its shortest bond (to Al)", "isotope": "27Al", "quadrupole_coupling_size_MHz": 3.23, "highest_NQR_line_MHz": 0.919}, "Al4": {"Vzz_1e21_V_per_m2": -0.6, "asymmetry": 0.59, "Vzz_axis": "at 30° to its shortest bond (to Al)", "isotope": "27Al", "quadrupole_coupling_size_MHz": 2.14, "highest_NQR_line_MHz": 0.606}}}, "ground_state": {"method": "r²SCAN", "program": "dft", "energy_above_hull_meV_per_atom": 100, "magnetic_order": "none"}, "notes_on_the_results": {"notes": ["In 10²¹ V/m², Vzz comes out as −0.58 (asymmetry 0.83) at Pd. That isn't given as a value, since it changes much with the k-points.", "At Al2, a coarser mesh of k-points changes the gradient by 8%.", "By Löwdin's projections, Al1's p orbital along the axis of Vzz holds 0.73 electrons, and the two across it 0.66 each on average; Al3's p orbital along the axis of Vzz holds 0.71 electrons, and the two across it 0.69 each on average; Al4's p orbital along the axis of Vzz holds 0.70 electrons, and the two across it 0.70 each on average. These counts move charge from anions to cations, so they compare only between sites with like neighbours, and to about 0.03 electron. In our tests an imbalance of under 0.2 electron followed the gradient poorly.", "At Ga, a coarser mesh of k-points may change the gradient by up to a quarter, or by 0.04 × 10²¹ V/m² where it is small.", "Where the asymmetry is near 1, Vzz's sign and axis say little."]}, "run_times": {"this_property": ["r²SCAN single point with electric field gradients, 2 runs (11 atoms): 6 s (576 k-points) and 12 s (1,250 k-points) on 16 vCPUs (AMD EPYC).", "r²SCAN single point (11 atoms, 540 k-points): 10 s on 16 vCPUs (AMD EPYC).", "Together these used 7.5 vCPU-minutes."]}}